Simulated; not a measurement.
{"formula": "AgOF", "space_group": "P-1", "property": "surface energy and band edges", "of": {"face": "(0 0 1)", "termination": "half a plane of O, with half a plane of O at 0.71 Å and Ag at 2.94 Å beneath it as cut"}, "method": {"name": "r²SCAN on a slab, with HSE06 for the band edges that are marked so", "program": "dft", "known_error": "Magnets with a gap are untested, and on ten faces of other crystals ionisation energies were on average 0.8 eV too low in r²SCAN and 0.4 eV off in HSE06, and up to 1.7 and 1.1 too low."}, "notes": ["The slab was started in the crystal's magnetic order, and no other was tried at the face.", "The moments are sizes, for each element's outermost atoms, however deep those lie. Each is within a sphere whose radius is about 0.4 of its atom's shortest bond, so a change in that bond at the face changes the value by that alone.", "The cut isn't flat, but goes round some atoms.", "The cut breaks 8.6 Ag–O (2.32 Å) bonds per nm², for the two new faces together.", "The slab's atoms weren't shaken in DFT, so any distortion that orders the orbitals at the face may have been missed. In our tests with a U on six faces whose ions have a choice of orbitals, shaking lowered two surface energies, by 12 and 23%.", "The slab is bare and stoichiometric. A learned potential (PET-OMat) chose its cut and starting positions, from which r²SCAN relaxed it, with its middle held. A reconstruction may have been missed.", "The remaining notes are on the crystal's structure and ground state.", "Where the moments lie on non-metals, the gap in r²SCAN can be far narrower than a hybrid functional's.", "r²SCAN can choose the wrong magnetic order, or give one to a crystal that really has none."], "caution": "Some of these results are doubtful; see the notes after them.", "values": {"surface_energy_J_per_m2": 0.092, "ionisation_energy_eV": 5.48, "electron_affinity_eV": 4.74, "ionisation_energy_hse06_eV": 5.98, "electron_affinity_hse06_eV": 4.2, "gap_at_face_eV": 0.74, "tensile_surface_stress_averaged_over_directions_N_per_m": 0.6, "outer_atoms_move_out_from_slab_middle_A": {"O": -0.72}, "moment_within_spheres_of_topmost_atoms_μB": {"O": 0.54}, "their_moment_within_spheres_in_the_crystal_μB": {"O": 0.51}}, "structure": {"cell": {"a": 3.231, "b": 3.597, "c": 7.81, "alpha": 96.24, "beta": 95.24, "gamma": 88.15}, "sites": [["Ag", "2i", 0.1942, 0.21, 0.3349], ["O", "2i", -0.0603, 0.1385, 0.0457], ["F", "2i", 0.3087, 0.2876, 0.6453]], "relaxed_in": "r²SCAN", "starting_structure": "a calculated one from the Alexandria database", "slab": {"atoms": 36, "thickness_A": 23.2, "surface_cell": {"a": 3.23, "b": 7.19, "gamma": 91.8}}}, "ground_state": {"method": "r²SCAN", "program": "dft", "energy_above_hull_meV_per_atom": 48, "magnetic_order": "antiferromagnetic"}, "notes_on_the_results": {"notes": ["Relaxing moves O atoms by up to 1.6 Å, so the values are of a face that has rearranged, and may no longer end as it was cut.", "The face is weakly bound and r²SCAN lacks long-range dispersion forces, so its surface energy may be too low.", "The remaining notes are on the crystal's structure and ground state.", "The crystal's relaxation moved far from the starting structure."]}, "run_times": {"this_property": ["The learned potential PET-OMat, first guess at the structure, which DFT may not use (12 atoms): 9 s on 4 vCPUs (Intel Xeon).", "The learned potential PET-OMat, screening and relaxations of candidate slabs, 3 runs (at most 96 atoms): from 61 s (1 face) to 6.8 min (15 faces) on 16 vCPUs, summing to 9.1 min.", "r²SCAN relaxation in a fixed cell (24 atoms, 28 k-points, spin-polarised, cell with vacuum, 10 steps): 1.8 min on 16 vCPUs (AMD EPYC).", "r²SCAN single point, 3 runs (spin-polarised): from 28 s (12 atoms, 168 k-points) to 2.9 min (24 atoms, 36 k-points, cell with vacuum) on 4 vCPUs, summing to 3.9 min.", "r²SCAN relaxation in a fixed cell, 5 runs (spin-polarised, cell with vacuum): from 69 s (24 atoms, 21 k-points, 12 steps) to 3.0 min (96 atoms, 9 k-points, 5 steps) on 16 vCPUs (AMD EPYC), summing to 9.6 min.", "r²SCAN single point, 9 runs (spin-polarised): from 9 s (12 atoms, 180 k-points) to 2.0 min (96 atoms, 12 k-points, cell with vacuum) on 16 vCPUs (AMD EPYC), summing to 7.4 min.", "r²SCAN single point with band energies, 4 runs (spin-polarised): from 10 s (12 atoms, 108 k-points, bands at 1 k-point) to 3.8 min (96 atoms, 12 k-points, bands at 17 k-points, cell with vacuum) on 16 vCPUs (AMD EPYC), summing to 8.0 min.", "r²SCAN single point with band energies (12 atoms, 48 k-points, bands at 1 k-point, spin-polarised): 13 s on 4 vCPUs (AMD EPYC).", "HSE06 single point with band energies (12 atoms, 48 k-points, bands at 2 k-points, spin-polarised): 26 s on 16 vCPUs (AMD EPYC).", "HSE06 single point, 3 runs (spin-polarised, cell with vacuum): from 67 s (24 atoms, 10 k-points) to 3.2 min (60 atoms, 4 k-points) on 16 vCPUs (AMD EPYC), summing to 6.0 min.", "Together these used 12 vCPU-hours.", "These runs were for 3 cuts of its faces together."]}}